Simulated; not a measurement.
{"formula": "K2AgAsBr6", "space_group": "R-3", "property": "effective masses", "method": {"name": "r²SCAN+rVV10 without spin–orbit coupling or phonons, as the bare bands' conductivity masses, averaged over each edge's carriers at 300 K", "program": "The DFT code and BoltzTraP2 26.3.1", "known_error": "In our tests against HSE06 with spin–orbit coupling, r²SCAN's mean masses were 8% off for the electrons of 12 semiconductors and 13% off for the holes of nine, which were mostly too light."}, "notes": ["A carrier's mass is the harmonic mean over directions.", "The distance to the next band is the least at one k-point, among the states within 0.1 eV of the edge.", "Coordinates of k are in the reciprocal axes of the conventional cell.", "The remaining notes are on the crystal's structure and ground state.", "r²SCAN+rVV10 puts Cu's and Ag's filled d levels too high, so such a compound's gap is typically 1 to 2 eV too narrow, and can close."], "structure": {"cell": {"a": 7.643, "c": 17.87}, "sites": [["K", "6c", 0, 0, 0.2491], ["Ag", "3a", 0, 0, 0], ["As", "3b", 0, 0, 0.5], ["Br", "18f", 0.0133, 0.4352, 0.2505]], "relaxed_in": "r²SCAN+rVV10", "starting_structure": "a calculated one from the Alexandria database"}, "values": {"electron_mass_mₑ": 0.41, "electron_masses_by_direction_mₑ": {"in the ab plane": 0.44, "along c": 0.37}, "electron_density_of_states_mass_mₑ": 0.88, "effective_density_of_conduction_states_at_300_K_per_cm3": 2.1e+19, "conduction_bottom_at": "zone-boundary point k = (0.5, 0, 0.5)", "distance_to_the_next_conduction_band_eV": 1.6, "hole_mass_mₑ": 0.45, "hole_density_of_states_mass_mₑ": 1.2, "effective_density_of_valence_states_at_300_K_per_cm3": 3.2e+19, "valence_top_at": "zone-boundary point k = (0, 0.5, 1)", "distance_to_the_next_valence_band_eV": 0.68}, "ground_state": {"method": "r²SCAN+rVV10", "program": "dft", "energy_above_hull_meV_per_atom": 15, "magnetic_order": "none"}, "notes_on_the_results": {"notes": ["The remaining notes are on the crystal's structure and ground state.", "The crystal's relaxation began in space group R3 with 10 atoms in the primitive cell, and ended within 0.03 Å of the higher symmetry of space group R-3."]}, "run_times": {"this_property": ["r²SCAN+rVV10 single point with band energies (10 atoms, 3×3×3 k-mesh, bands at 40 k-points): 15 s on 4 vCPUs (Intel Xeon).", "r²SCAN+rVV10 single point with band energies, 5 runs (10 atoms, 3×3×3 k-mesh): from 17 s (bands at 263 k-points) to 37 s (bands at 320 k-points) on 16 vCPUs, summing to 2.0 min.", "BoltzTraP2, band interpolation and Boltzmann transport (10 atoms, 2 bands, 803 irreducible k-points): 24 s on 4 vCPUs (Intel Xeon).", "Together these used 34 vCPU-minutes."]}}